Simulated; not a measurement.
{"formula": "Li2UBr6", "space_group": "P-31c", "property": "Raman spectrum", "method": {"name": "harmonic modes at Γ, from force constants by displacements in r²SCAN+rVV10", "program": "The DFT code, with our own scripts for the modes and their symmetries", "known_error": "In our tests on 11 magnets with a gap, ten of them with a U, half of 62 measured Raman lines were met within 1.2%, and nine in ten within 3.8%."}, "notes": ["Only a few kinds of bond are examined in naming a mode's motion, so it may also stretch others.", "The magnetic order has less symmetry than the atoms, and the modes are averaged over its domains, so any splitting that it causes is left out.", "Scattering by magnons is left out.", "The vibrations are calculated without spin–orbit coupling, which can shift them with such heavy atoms.", "The remaining notes are on the crystal's structure and ground state.", "A partly filled 5f shell has several states in r²SCAN, and a calculation can end in one that is up to 0.1 eV per atom above the lowest, with another gap and another ranking of the magnetic orders.", "The ground state's moments on uranium are the spins alone, without the orbital moments that spin–orbit coupling brings. The real moments on uranium, and their order, may be quite different, or they may vanish.", "r²SCAN puts the filled 5f levels of uranium too high and the empty ones too low, so the real gap may be much wider than r²SCAN's, as it was by 1.5 to 2 eV in our tests of three dioxides.", "r²SCAN+rVV10 can choose the wrong magnetic order, or give one to a crystal that really has none."], "caution": "Some of these results are doubtful; see the notes after them.", "values": {"lines_allowed_by_symmetry": 12, "strongest_line_cm-1": null, "strongest_line_percent_of_area": null, "strongest_line_efficiency_1e-9_per_cm_per_sr": null, "total_efficiency_1e-9_per_cm_per_sr": null, "lines": [{"frequency_cm-1": 19, "symmetry": "Eg", "kinetic_energy_and_motion": "Br 63%, U 35%"}, {"frequency_cm-1": 63, "symmetry": "Eg", "kinetic_energy_and_motion": "Br 100%"}, {"frequency_cm-1": 72, "symmetry": "Eg", "kinetic_energy_and_motion": "Br 99%"}, {"frequency_cm-1": 82, "symmetry": "Eg", "kinetic_energy_and_motion": "Br 71%, U 29%"}, {"frequency_cm-1": 95, "symmetry": "A1g", "kinetic_energy_and_motion": "Br 100%"}, {"frequency_cm-1": 97, "symmetry": "Eg", "kinetic_energy_and_motion": "Br 99%"}, {"frequency_cm-1": 105, "symmetry": "A1g", "kinetic_energy_and_motion": "Br 100%"}, {"frequency_cm-1": 138, "symmetry": "Eg", "kinetic_energy_and_motion": "Br 90%; stretches U–Br"}, {"frequency_cm-1": 176, "symmetry": "Eg", "kinetic_energy_and_motion": "Br 59%, U 26%, Li 15%; stretches U–Br"}, {"frequency_cm-1": 185, "symmetry": "A1g", "kinetic_energy_and_motion": "Br 100%; stretches U–Br"}, {"frequency_cm-1": 216, "symmetry": "Eg", "kinetic_energy_and_motion": "Li 83%; stretches Li–Br"}, {"frequency_cm-1": 236, "symmetry": "Eg", "kinetic_energy_and_motion": "Li 90%; stretches Li–Br"}], "optical_modes_by_where_symmetry_allows_them": {"Raman": "3A1g + 9Eg", "infrared": "5A2u + 8Eu", "neither Raman nor infrared": "3A1u + 6A2g"}}, "structure": {"cell": {"a": 6.85, "c": 12.575}, "sites": [["Li", "2a", 0, 0, 0.25], ["Li", "2c", "1/3", "2/3", 0.25], ["U", "2d", "2/3", "1/3", 0.25], ["Br", "12i", 0.0046, 0.3332, 0.127]], "relaxed_in": "r²SCAN+rVV10", "starting_structure": "a calculated one from the Open Quantum Materials Database"}, "ground_state": {"method": "r²SCAN+rVV10", "program": "dft", "energy_above_hull_meV_per_atom": 0, "magnetic_order": "ferromagnetic", "kind_of_order_is_decided_in_this_method": false}, "notes_on_the_results": {"notes": ["The lines' areas aren't calculated. The DFT code gives a magnet's only in a GGA, and in PBEsol without a U this one has no gap, or almost none.", "The lowest frequency is too near zero to tell whether the crystal would distort, since for such a vibration a real one under 20 cm⁻¹ can't be told from an imaginary one.", "Its harmonic spectrum, by frozen waves, isn't settled, since shifts of the atoms by about 0.003 Å changed the energy or the moments by more than harmonic forces allow. So its stability isn't known, and the same may have spoilt the numbers here.", "The remaining notes are on the crystal's structure and ground state.", "The magnetic order is undecided, since the lowest states are too close to rank with confidence.", "A distortion to a lower symmetry strains the crystal by up to 0.5% and shifts atoms by up to 0.01 Å, which is averaged out in the structure that is given.", "The bands are those of the cell of 36 atoms that gives the energy. It is made of copies or near copies of a smaller one, of 18 atoms, but a fresh run in that ended 4.2 meV per atom higher, with a gap of 0.96 eV on its own k-mesh. Such a difference can come from another state of the electrons, from a slight distortion that is lost, or from the k-mesh.", "A further start on the same structure and k-points, with the DFT code's light search for a lower state, ended 1.8 meV per atom higher. That search tries few states, and is no full test of this one's stability, so there may be a lower one, with other bands.", "No gap with spin–orbit coupling is given, since the r²SCAN+rVV10 runs with it weren't set up from these bands."]}, "run_times": {"this_property": ["r²SCAN+rVV10 finite-difference Γ-point phonons with their ground state, 2 runs (18 atoms, spin-polarised): 3.5 h (180 k-points) and 3.7 h (48 k-points) on 16 vCPUs (Intel Xeon).", "PBEsol single point (18 atoms, 16 k-points, spin-polarised): 22 s on 4 vCPUs (Intel Xeon).", "Together these used 115 vCPU-hours."]}}